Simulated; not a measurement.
{"series": "Responses to fields and strains: Hf0.5Zr0.5O2 with 1 Ca on cation sites, 1 anion vacancy and n uncompensated anion vacancies, in a cell of 32 formula units, stress-free", "what_changes": "the number n", "about": "These values are gathered from the members' own records, and the series may have further members that aren't given here. A pair of members is compared in the methods that have both. The methods disagree on it if two put it in opposite orders, each by more than any stated margin, and it's otherwise too close to tell if one is within that margin. Signs are counted likewise. A percentage is null where the mean size is within the margin. Agreement between methods doesn't show that they're right.", "quantities": [{"quantity": "the polar phase's mean static permittivity", "methods_and_checks": ["DFT, for one domain at 0 K, from structures that the learned potential PET-MAD proposed. Each functional has its own relaxations. Against measurements, the static permittivity of stress-free cells in r²SCAN+rVV10 had errors of −31 to +145% (8 values) in HfO2 and its alloys and −11 to +27% (6 values) in ZrO2 and its alloys."], "members": [{"member": "n = 0 (Zr16Hf15CaO63)", "r²SCAN+rVV10": 23.0, "r²SCAN": 23.8, "PBEsol": 24.3, "LDA": 23.0, "HSE06": 22.8}, {"member": "n = 1 (Zr16Hf15CaO62)", "r²SCAN+rVV10": 23.6, "r²SCAN": 24.4, "PBEsol": 25.1, "LDA": 23.6, "HSE06": 23.5}, {"member": "n = 2 (Zr16Hf15CaO61)", "r²SCAN+rVV10": 23.8, "r²SCAN": 24.5, "PBEsol": 25.2, "LDA": 24.0, "HSE06": 23.5}], "agreement": {"margin": 0.2, "all methods": {"on_each_member's_sign": {"agree": 3, "disagree": 0}, "on_each_pair's_order": {"agree": 2, "disagree": 0, "too_close_to_tell": 1}}, "r²SCAN against r²SCAN+rVV10": {"on_each_member's_sign": {"agree": 3, "disagree": 0}, "on_each_pair's_order": {"agree": 2, "disagree": 0, "too_close_to_tell": 1}, "mean_difference": 0.767, "mean_absolute_difference_as_percent_of_the_mean_size": 3.3, "mean_absolute_difference_in_changes_between_members_as_percent_of_their_mean_size": 12.5}, "PBEsol against r²SCAN+rVV10": {"on_each_member's_sign": {"agree": 3, "disagree": 0}, "on_each_pair's_order": {"agree": 2, "disagree": 0, "too_close_to_tell": 1}, "mean_difference": 1.4, "mean_absolute_difference_as_percent_of_the_mean_size": 6.0, "mean_absolute_difference_in_changes_between_members_as_percent_of_their_mean_size": 25.0}, "LDA against r²SCAN+rVV10": {"on_each_member's_sign": {"agree": 3, "disagree": 0}, "on_each_pair's_order": {"agree": 2, "disagree": 0, "too_close_to_tell": 1}, "mean_difference": 0.0667, "mean_absolute_difference_as_percent_of_the_mean_size": 0.3, "mean_absolute_difference_in_changes_between_members_as_percent_of_their_mean_size": 25.0}, "HSE06 against r²SCAN+rVV10": {"on_each_member's_sign": {"agree": 3, "disagree": 0}, "on_each_pair's_order": {"agree": 2, "disagree": 0, "too_close_to_tell": 1}, "mean_difference": -0.2, "mean_absolute_difference_as_percent_of_the_mean_size": 0.9, "mean_absolute_difference_in_changes_between_members_as_percent_of_their_mean_size": 25.0}}}, {"quantity": "the polar phase's e33, in C/m²", "methods_and_checks": ["DFT, for one domain at 0 K, from structures that the learned potential PET-MAD proposed. Each functional has its own relaxations. Signs are for an axis along the polarisation, as counted from the fluorite structure. This quantity wasn't checked against measurements in HfO2 or ZrO2."], "members": [{"member": "n = 0 (Zr16Hf15CaO63)", "r²SCAN+rVV10": -1.38, "r²SCAN": -1.21, "PBEsol": -1.28, "LDA": -1.48, "HSE06": -1.16}, {"member": "n = 1 (Zr16Hf15CaO62)", "r²SCAN+rVV10": -1.12, "r²SCAN": -0.95, "PBEsol": -1.05, "LDA": -1.26, "HSE06": -0.86}, {"member": "n = 2 (Zr16Hf15CaO61)", "r²SCAN+rVV10": -1.22, "r²SCAN": -1.05, "PBEsol": -1.16, "LDA": -1.38, "HSE06": -0.97}], "agreement": {"margin": 0.015, "all methods": {"on_each_member's_sign": {"agree": 3, "disagree": 0}, "on_each_pair's_order": {"agree": 3, "disagree": 0}}, "r²SCAN against r²SCAN+rVV10": {"on_each_member's_sign": {"agree": 3, "disagree": 0}, "on_each_pair's_order": {"agree": 3, "disagree": 0}, "mean_difference": 0.17, "mean_absolute_difference_as_percent_of_the_mean_size": 13.7, "mean_absolute_difference_in_changes_between_members_as_percent_of_their_mean_size": 0.0}, "PBEsol against r²SCAN+rVV10": {"on_each_member's_sign": {"agree": 3, "disagree": 0}, "on_each_pair's_order": {"agree": 3, "disagree": 0}, "mean_difference": 0.0767, "mean_absolute_difference_as_percent_of_the_mean_size": 6.2, "mean_absolute_difference_in_changes_between_members_as_percent_of_their_mean_size": 15.4}, "LDA against r²SCAN+rVV10": {"on_each_member's_sign": {"agree": 3, "disagree": 0}, "on_each_pair's_order": {"agree": 3, "disagree": 0}, "mean_difference": -0.133, "mean_absolute_difference_as_percent_of_the_mean_size": 10.8, "mean_absolute_difference_in_changes_between_members_as_percent_of_their_mean_size": 23.1}, "HSE06 against r²SCAN+rVV10": {"on_each_member's_sign": {"agree": 3, "disagree": 0}, "on_each_pair's_order": {"agree": 3, "disagree": 0}, "mean_difference": 0.243, "mean_absolute_difference_as_percent_of_the_mean_size": 19.6, "mean_absolute_difference_in_changes_between_members_as_percent_of_their_mean_size": 15.4}}}, {"quantity": "the polar phase's d33 with its plane clamped, in pm/V", "methods_and_checks": ["DFT, for one domain at 0 K, from structures that the learned potential PET-MAD proposed. Each functional has its own relaxations. Signs are for an axis along the polarisation, as counted from the fluorite structure. This quantity wasn't checked against measurements in HfO2 or ZrO2."], "members": [{"member": "n = 0 (Zr16Hf15CaO63)", "r²SCAN+rVV10": -3.6, "r²SCAN": -3.13, "PBEsol": -3.47, "LDA": -3.85, "HSE06": -2.92}, {"member": "n = 1 (Zr16Hf15CaO62)", "r²SCAN+rVV10": -2.97, "r²SCAN": -2.52, "PBEsol": -2.91, "LDA": -3.33, "HSE06": -2.21}, {"member": "n = 2 (Zr16Hf15CaO61)", "r²SCAN+rVV10": -3.3, "r²SCAN": -2.83, "PBEsol": -3.28, "LDA": -3.73, "HSE06": -2.52}], "agreement": {"margin": 0.05, "all methods": {"on_each_member's_sign": {"agree": 3, "disagree": 0}, "on_each_pair's_order": {"agree": 3, "disagree": 0}}, "r²SCAN against r²SCAN+rVV10": {"on_each_member's_sign": {"agree": 3, "disagree": 0}, "on_each_pair's_order": {"agree": 3, "disagree": 0}, "mean_difference": 0.463, "mean_absolute_difference_as_percent_of_the_mean_size": 14.1, "mean_absolute_difference_in_changes_between_members_as_percent_of_their_mean_size": 3.2}, "PBEsol against r²SCAN+rVV10": {"on_each_member's_sign": {"agree": 3, "disagree": 0}, "on_each_pair's_order": {"agree": 3, "disagree": 0}, "mean_difference": 0.07, "mean_absolute_difference_as_percent_of_the_mean_size": 2.1, "mean_absolute_difference_in_changes_between_members_as_percent_of_their_mean_size": 17.5}, "LDA against r²SCAN+rVV10": {"on_each_member's_sign": {"agree": 3, "disagree": 0}, "on_each_pair's_order": {"agree": 3, "disagree": 0}, "mean_difference": -0.347, "mean_absolute_difference_as_percent_of_the_mean_size": 10.5, "mean_absolute_difference_in_changes_between_members_as_percent_of_their_mean_size": 28.6}, "HSE06 against r²SCAN+rVV10": {"on_each_member's_sign": {"agree": 3, "disagree": 0}, "on_each_pair's_order": {"agree": 3, "disagree": 0}, "mean_difference": 0.74, "mean_absolute_difference_as_percent_of_the_mean_size": 22.5, "mean_absolute_difference_in_changes_between_members_as_percent_of_their_mean_size": 15.9}}}, {"quantity": "the tetragonal phase's mean static permittivity", "methods_and_checks": ["DFT, for one domain at 0 K, from structures that the learned potential PET-MAD proposed. Each functional has its own relaxations. Against measurements, the static permittivity of stress-free cells in r²SCAN+rVV10 had errors of −31 to +145% (8 values) in HfO2 and its alloys and −11 to +27% (6 values) in ZrO2 and its alloys."], "members": [{"member": "n = 0 (Zr16Hf15CaO63)", "r²SCAN+rVV10": 56.0, "r²SCAN": 63.1, "PBEsol": 61.8, "LDA": 44.1, "HSE06": 59.1}, {"member": "n = 1 (Zr16Hf15CaO62)", "r²SCAN+rVV10": 56.1, "r²SCAN": 74.2, "PBEsol": 62.8, "LDA": 45.4, "HSE06": 76.0}, {"member": "n = 2 (Zr16Hf15CaO61)", "note": "In r²SCAN, PBEsol and HSE06 the tetragonal cell has distorted with the cell's own period, and only 46 to 67% of the Hf and Zr that could have eight bonds keep them. That can halve its permittivity. The other methods are in a less distorted form. The tetragonal phase's atoms moved further after its cell was relaxed, which leaves a stress of 0.9 GPa in r²SCAN and 0.8 GPa in PBEsol.", "r²SCAN+rVV10": 94.5, "r²SCAN": 40.4, "PBEsol": 58.9, "LDA": 48.4, "HSE06": 33.5}], "agreement": {"margin": 0.5, "all methods": {"on_each_member's_sign": {"agree": 3, "disagree": 0}, "on_each_pair's_order": {"agree": 0, "disagree": 2, "too_close_to_tell": 1}}, "r²SCAN against r²SCAN+rVV10": {"on_each_member's_sign": {"agree": 3, "disagree": 0}, "on_each_pair's_order": {"agree": 0, "disagree": 2, "too_close_to_tell": 1}, "mean_difference": -9.63, "mean_absolute_difference_as_percent_of_the_mean_size": 38.4, "mean_absolute_difference_in_changes_between_members_as_percent_of_their_mean_size": 187.5}, "PBEsol against r²SCAN+rVV10": {"on_each_member's_sign": {"agree": 3, "disagree": 0}, "on_each_pair's_order": {"agree": 0, "disagree": 2, "too_close_to_tell": 1}, "mean_difference": -7.7, "mean_absolute_difference_as_percent_of_the_mean_size": 23.3, "mean_absolute_difference_in_changes_between_members_as_percent_of_their_mean_size": 109.9}, "LDA against r²SCAN+rVV10": {"on_each_member's_sign": {"agree": 3, "disagree": 0}, "on_each_pair's_order": {"agree": 2, "disagree": 0, "too_close_to_tell": 1}, "mean_difference": -22.9, "mean_absolute_difference_as_percent_of_the_mean_size": 33.3, "mean_absolute_difference_in_changes_between_members_as_percent_of_their_mean_size": 91.9}, "HSE06 against r²SCAN+rVV10": {"on_each_member's_sign": {"agree": 3, "disagree": 0}, "on_each_pair's_order": {"agree": 0, "disagree": 2, "too_close_to_tell": 1}, "mean_difference": -12.7, "mean_absolute_difference_as_percent_of_the_mean_size": 40.7, "mean_absolute_difference_in_changes_between_members_as_percent_of_their_mean_size": 210.1}}}, {"quantity": "the monoclinic phase's mean static permittivity", "methods_and_checks": ["DFT, for one domain at 0 K, from structures that the learned potential PET-MAD proposed. Each functional has its own relaxations. Against measurements, the static permittivity of stress-free cells in r²SCAN+rVV10 had errors of −31 to +145% (8 values) in HfO2 and its alloys and −11 to +27% (6 values) in ZrO2 and its alloys."], "members": [{"member": "n = 0 (Zr16Hf15CaO63)", "r²SCAN+rVV10": 18.3, "r²SCAN": 18.7, "PBEsol": 19.2, "LDA": 18.2, "HSE06": 18.0}, {"member": "n = 1 (Zr16Hf15CaO62)", "r²SCAN+rVV10": 18.4, "r²SCAN": 18.8, "PBEsol": 19.4, "LDA": 18.5, "HSE06": 18.1}, {"member": "n = 2 (Zr16Hf15CaO61)", "note": "Its own record lists a doubt. In PBEsol and LDA the monoclinic phase's gap is under 0.6 eV, where a functional's error in the gap can weigh heavily on the responses.", "r²SCAN+rVV10": 19.4, "r²SCAN": 19.6, "PBEsol": 22.7, "LDA": 24.7, "HSE06": 18.5}], "agreement": {"margin": 0.2, "all methods": {"on_each_member's_sign": {"agree": 3, "disagree": 0}, "on_each_pair's_order": {"agree": 2, "disagree": 0, "too_close_to_tell": 1}}, "r²SCAN against r²SCAN+rVV10": {"on_each_member's_sign": {"agree": 3, "disagree": 0}, "on_each_pair's_order": {"agree": 2, "disagree": 0, "too_close_to_tell": 1}, "mean_difference": 0.333, "mean_absolute_difference_as_percent_of_the_mean_size": 1.8, "mean_absolute_difference_in_changes_between_members_as_percent_of_their_mean_size": 18.2}, "PBEsol against r²SCAN+rVV10": {"on_each_member's_sign": {"agree": 3, "disagree": 0}, "on_each_pair's_order": {"agree": 2, "disagree": 0, "too_close_to_tell": 1}, "mean_difference": 1.73, "mean_absolute_difference_as_percent_of_the_mean_size": 9.3, "mean_absolute_difference_in_changes_between_members_as_percent_of_their_mean_size": 218.2}, "LDA against r²SCAN+rVV10": {"on_each_member's_sign": {"agree": 3, "disagree": 0}, "on_each_pair's_order": {"agree": 2, "disagree": 0, "too_close_to_tell": 1}, "mean_difference": 1.77, "mean_absolute_difference_as_percent_of_the_mean_size": 9.8, "mean_absolute_difference_in_changes_between_members_as_percent_of_their_mean_size": 490.9}, "HSE06 against r²SCAN+rVV10": {"on_each_member's_sign": {"agree": 3, "disagree": 0}, "on_each_pair's_order": {"agree": 2, "disagree": 0, "too_close_to_tell": 1}, "mean_difference": -0.5, "mean_absolute_difference_as_percent_of_the_mean_size": 2.7, "mean_absolute_difference_in_changes_between_members_as_percent_of_their_mean_size": 54.5}}}]}